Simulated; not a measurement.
{"material": "PtSeTe on HfSSe", "family": "stacked monolayers of transition-metal dichalcogenides", "design": {"first": "HfSSe", "second": "PtSeTe"}, "what": "The band offsets of one monolayer on another. The barrier for an electron is the second sheet's conduction edge less the first's, and for a hole the first's valence edge less the second's. Where a sheet's two faces are of different elements, the one named last faces the other sheet. A polar sheet's free structure may be given either way up. No sheet's stability was tested. Structures are Cartesian, in Å.", "method": "Each free sheet is relaxed in r²SCAN+rVV10 within its structure type, after a rough relaxation in PBEsol. Its band edges against the vacuum are HSE06's, with r²SCAN's shift by spin–orbit coupling. A slightly strained common cell, relaxed in r²SCAN+rVV10, adds the dipole that joining makes. It stands for a twisted or incommensurate stack, on which the spacing and binding depend. The sheets' mixing of states and screening of each other are left out, as are excitons, and an alloy is one ordered cell. All is in VASP, without spin polarisation.", "check_against_measurements": {"summary": "Five measured barriers for electrons, all between dichalcogenides of Mo, W or Pt, were missed by 0.07 eV on average, and the difference between two that share a sheet by 0.13 eV, against 0.29 for predicting no change. Three are differences of excitons' energies that neglect their binding, so are probably too small (Baranowski 2017, Catanzaro 2023, Zhao 2024), one is converted from a valence offset (Li 2021, with Goryca 2019's gaps), and the only one from tunnelling spectra was missed by 0.26 eV (Zhang 2025). No polar sheet, no sheet of Zr, Hf or Pd, and no gap or binding energy was checked.", "properties": {"barrier for electrons": {"bar": "missed, with only five measured junctions and four independent changes, where it asks for six of each (their error in a change was 0.13 eV, against 0.29 for predicting none)", "least_change_taken_as_resolved": "0.3 eV"}}, "failed": {"barrier for holes": "an error in a change of 1.12 eV, against a bar of 0.35 and 1.07 for predicting no change, mostly through three doubtful measurements among nine"}}, "caution": "Some of these results are doubtful; see the notes after them.", "first": {"name": "HfSSe", "formula": "HfSeS", "structure_type": "octahedra, like CdI₂", "edges_against_the_facing_vacuum_eV": {"r2SCAN": {"valence": -6.143, "conduction": -4.984}, "HSE06": {"valence": -6.394, "conduction": -4.838}, "HSE06_with_spin_orbit_shift": {"valence": -6.246, "conduction": -4.835}}, "edges_in_this_cell's_zone": ["Γ", "M"], "gap_eV": 1.411, "least_direct_gap_eV": 2.289, "vacuum_rise_from_far_to_facing_side_eV": 0.069, "before_relaxing": {"symbols": ["S", "Hf", "Se"], "cell": [[3.6465, 0.0, 0.0], [-1.82325, 3.157962, 0.0], [0.0, 0.0, 17.129279]], "positions": [[-0.0, 2.105308, 7.0], [0.0, 0.0, 8.438812], [1.82325, 1.052654, 10.129279]]}, "relaxed": {"symbols": ["S", "Hf", "Se"], "cell": [[3.689182, 0.0, 0.0], [-1.844591, 3.194925, 0.0], [0.0, 0.0, 16.992775]], "positions": [[-0.0, 2.12995, 7.0], [-0.0, 0.0, 8.385896], [1.844591, 1.064975, 9.992775]]}}, "second": {"name": "PtSeTe", "formula": "PtTeSe", "structure_type": "octahedra, like CdI₂", "edges_against_the_facing_vacuum_eV": {"r2SCAN": {"valence": -4.976, "conduction": -3.849}, "HSE06": {"valence": -5.115, "conduction": -3.682}, "HSE06_with_spin_orbit_shift": {"valence": -4.844, "conduction": -3.713}}, "edges_in_this_cell's_zone": ["Γ", "0.82 Å⁻¹ from Γ"], "gap_eV": 1.131, "least_direct_gap_eV": 1.656, "vacuum_rise_from_far_to_facing_side_eV": -0.883, "before_relaxing": {"symbols": ["Se", "Pt", "Te"], "cell": [[3.6608, 0.0, 0.0], [-1.8304, 3.170346, 0.0], [0.0, 0.0, 17.188142]], "positions": [[-0.0, 2.113564, 7.0], [0.0, 0.0, 8.444454], [1.8304, 1.056782, 10.188142]]}, "relaxed": {"symbols": ["Se", "Pt", "Te"], "cell": [[3.832608, 0.0, 0.0], [-1.916304, 3.319136, 0.0], [0.0, 0.0, 16.727501]], "positions": [[-0.0, 2.212757, 7.0], [-0.0, 0.0, 8.309944], [1.916304, 1.106379, 9.727501]]}}, "alignment": "type II, with electrons in HfSSe and holes in PtSeTe, 0.17 eV apart", "barriers_from_first_into_second_eV": {"electron": 0.964, "hole": -1.243}, "stack": {"principal_strains": [[-0.0009, -0.0009], [0.0009, 0.0009]], "spacing_A": 3.618, "rigid_binding_meV_per_A2": 14.56, "rise_of_second_sheet_by_the_dipole_eV": -0.159, "before_relaxing": {"symbols": ["S", "Hf", "Se", "S", "Hf", "Se", "S", "Hf", "Se", "S", "Hf", "Se", "S", "Hf", "Se", "S", "Hf", "Se", "S", "Hf", "Se", "S", "Hf", "Se", "S", "Hf", "Se", "S", "Hf", "Se", "S", "Hf", "Se", "S", "Hf", "Se", "S", "Hf", "Se", "Se", "Pt", "Te", "Se", "Pt", "Te", "Se", "Pt", "Te", "Se", "Pt", "Te", "Se", "Pt", "Te", "Se", "Pt", "Te", "Se", "Pt", "Te", "Se", "Pt", "Te", "Se", "Pt", "Te", "Se", "Pt", "Te", "Se", "Pt", "Te", "Se", "Pt", "Te"], "cell": [[13.289045, 0.0, 0.0], [6.644523, 11.50865, 0.0], [0.0, 0.0, 23.149276]], "positions": [[11.755694, 9.147902, 7.0], [10.222343, 10.62337, 8.385896], [9.711225, 8.557714, 9.992775], [15.333514, 8.262621, 7.0], [13.800162, 9.738089, 8.385896], [13.289045, 7.672434, 9.992775], [5.622288, 7.37734, 7.0], [17.377982, 8.852808, 8.385896], [16.866865, 6.787153, 9.992775], [9.200108, 6.492059, 7.0], [7.666757, 7.967527, 8.385896], [7.15564, 5.901872, 9.992775], [12.777928, 5.606778, 7.0], [11.244577, 7.082246, 8.385896], [10.733459, 5.016591, 9.992775], [3.066703, 4.721498, 7.0], [14.822396, 6.196966, 8.385896], [14.311279, 4.13131, 9.992775], [6.644523, 3.836217, 7.0], [5.111171, 5.311685, 8.385896], [4.600054, 3.24603, 9.992775], [10.222342, 2.950936, 7.0], [8.688991, 4.426404, 8.385896], [8.177874, 2.360749, 9.992775], [13.800162, 2.065655, 7.0], [12.266811, 3.541123, 8.385896], [11.755694, 1.475468, 9.992775], [4.088937, 1.180374, 7.0], [2.555586, 2.655842, 8.385896], [2.044468, 0.590187, 9.992775], [7.666757, 0.295094, 7.0], [6.133405, 1.770562, 8.385896], [12.266811, 11.213557, 9.992775], [17.889099, 10.918463, 7.0], [9.711225, 0.885281, 8.385896], [15.844631, 10.328276, 9.992775], [8.177874, 10.033182, 7.0], [0.0, 0.0, 8.385896], [6.133406, 9.442995, 9.992775], [4.739682, 7.842434, 16.149276], [16.921306, 9.760542, 14.839332], [15.813886, 7.842433, 13.421775], [11.384204, 7.842434, 16.149276], [10.276784, 9.760542, 14.839332], [9.169364, 7.842433, 13.421775], [14.706465, 5.924326, 16.149276], [13.599045, 7.842434, 14.839332], [12.491625, 5.924325, 13.421775], [8.061943, 5.924326, 16.149276], [6.954523, 7.842434, 14.839332], [5.847102, 5.924325, 13.421775], [11.384204, 4.006217, 16.149276], [10.276784, 5.924325, 14.839332], [9.169364, 4.006217, 13.421775], [1.41742, 2.088109, 16.149276], [13.599045, 4.006217, 14.839332], [12.491625, 2.088108, 13.421775], [4.739682, 4.006217, 16.149276], [3.632261, 5.924325, 14.839332], [2.524841, 4.006217, 13.421775], [8.061943, 2.088109, 16.149276], [6.954523, 4.006217, 14.839332], [5.847102, 2.088108, 13.421775], [11.384204, 0.17, 16.149276], [10.276784, 2.088108, 14.839332], [9.169363, 0.17, 13.421775], [4.739681, 0.17, 16.149276], [3.632261, 2.088108, 14.839332], [2.524841, 0.17, 13.421775], [14.706465, 9.760542, 16.149276], [6.954522, 0.17, 14.839332], [12.491625, 9.760542, 13.421775], [8.061943, 9.760542, 16.149276], [0.31, 0.17, 14.839332], [5.847103, 9.760542, 13.421775]]}, "relaxed": {"symbols": ["S", "Hf", "Se", "S", "Hf", "Se", "S", "Hf", "Se", "S", "Hf", "Se", "S", "Hf", "Se", "S", "Hf", "Se", "S", "Hf", "Se", "S", "Hf", "Se", "S", "Hf", "Se", "S", "Hf", "Se", "S", "Hf", "Se", "S", "Hf", "Se", "S", "Hf", "Se", "Se", "Pt", "Te", "Se", "Pt", "Te", "Se", "Pt", "Te", "Se", "Pt", "Te", "Se", "Pt", "Te", "Se", "Pt", "Te", "Se", "Pt", "Te", "Se", "Pt", "Te", "Se", "Pt", "Te", "Se", "Pt", "Te", "Se", "Pt", "Te", "Se", "Pt", "Te"], "cell": [[13.289045, 0.0, 0.0], [6.644523, 11.50865, 0.0], [0.0, 0.0, 23.341922]], "positions": [[11.757863, 9.147812, 7.002097], [10.221153, 10.624284, 8.388117], [9.715177, 8.562478, 9.993063], [15.333242, 8.26201, 7.002564], [13.798938, 9.737681, 8.389267], [13.29074, 7.673625, 10.006355], [5.623636, 7.372752, 7.002343], [17.378586, 8.852713, 8.388788], [16.868179, 6.783396, 10.002924], [9.201394, 6.491298, 7.001469], [7.668331, 7.967981, 8.388108], [7.159958, 5.900979, 9.999541], [12.778724, 5.607725, 7.00285], [11.24518, 7.082004, 8.389566], [10.733748, 5.018629, 10.00448], [3.066421, 4.72111, 7.002149], [14.822789, 6.197482, 8.390359], [14.307093, 4.131797, 10.003], [6.644809, 3.835777, 7.002278], [5.112147, 5.312912, 8.388471], [4.599564, 3.247572, 10.003489], [10.219053, 2.951653, 7.003446], [8.690175, 4.426327, 8.388066], [8.177057, 2.360514, 10.004733], [13.799559, 2.066774, 7.000867], [12.267549, 3.539955, 8.389181], [11.750593, 1.472839, 9.994185], [4.091255, 1.183915, 7.002892], [2.555011, 2.657203, 8.388883], [2.041596, 0.594117, 9.988846], [7.667003, 0.295559, 7.0024], [6.132791, 1.771328, 8.38782], [12.267787, 11.216535, 10.001713], [17.887787, 10.919295, 7.000578], [9.710909, 0.883571, 8.388084], [15.845368, 10.323811, 10.00005], [8.177937, 10.03301, 7.0], [-0.000114, -0.00046, 8.387977], [6.135968, 9.439536, 9.986274], [4.737986, 7.842884, 16.34049], [16.917865, 9.761176, 15.033202], [15.80964, 7.844154, 13.614004], [11.384842, 7.840854, 16.341056], [10.277242, 9.758144, 15.033553], [9.167153, 7.83662, 13.621803], [14.706245, 5.924914, 16.341922], [13.597471, 7.841229, 15.032028], [12.493343, 5.923659, 13.61147], [8.061939, 5.923725, 16.339925], [6.952436, 7.840602, 15.033337], [5.841047, 5.92467, 13.616017], [11.385602, 4.006285, 16.340608], [10.27778, 5.922275, 15.033088], [9.169906, 4.007786, 13.61298], [1.418413, 2.089388, 16.340451], [13.600113, 4.007757, 15.032789], [12.496965, 2.09256, 13.620864], [4.73934, 4.006739, 16.339541], [3.631408, 5.925481, 15.033406], [2.527305, 4.008558, 13.614342], [8.062, 2.087993, 16.338519], [6.954204, 4.005856, 15.029924], [5.848537, 2.085878, 13.612937], [11.383746, 0.170421, 16.340614], [10.275789, 2.088716, 15.030869], [9.168805, 0.173331, 13.615577], [4.73958, 0.169083, 16.340038], [3.633045, 2.089187, 15.031366], [2.528689, 0.166493, 13.625069], [14.705232, 9.759588, 16.340685], [6.953887, 0.169831, 15.031942], [12.492338, 9.755819, 13.614676], [8.062015, 9.759639, 16.340781], [0.31066, 0.171335, 15.036164], [5.843781, 9.763988, 13.628062]]}}, "notes_on_the_results": {"warnings": ["Whatever its alignment is said to be, the junction has next to no gap, by HSE06's or r²SCAN's edges or at the k-points of the strained stack. Electrons can then cross between the sheets, which the stack's coarse k-mesh counts badly, so the dipole, the barriers and the type of alignment are unreliable."]}, "run_times": ["r²SCAN+rVV10 relaxation of a free sheet in VASP, on 9×9 k-points (3 atoms): 1,118 s on 16 vCPUs (AMD EPYC).", "r²SCAN and HSE06 bands of a free sheet in VASP, on 12×12 k-points, 2 runs (3 atoms): 87 to 145 s each on 16 vCPUs (Intel Xeon).", "r²SCAN bands of a free sheet with spin–orbit coupling in VASP, on 24×24 k-points, 2 runs (3 atoms): 318 to 518 s each on 16 vCPUs (AMD EPYC, Intel Xeon).", "r²SCAN+rVV10 relaxation of a free sheet in VASP, on 8×8 k-points (3 atoms): 278 s on 16 vCPUs (AMD EPYC).", "r²SCAN+rVV10 search for the stack's spacing in VASP, on 2×2 k-points (75 atoms): 1,499 s on 60 vCPUs (AMD EPYC).", "r²SCAN+rVV10 relaxation of the stack in VASP, on 2×2 k-points (75 atoms): 1,600 s on 60 vCPUs (AMD EPYC).", "r²SCAN+rVV10 energy and dipole of the stack in VASP, on 2×2 k-points (75 atoms): 909 s on 60 vCPUs (AMD EPYC).", "r²SCAN+rVV10 energy and dipole of the stack's lower sheet in VASP, on 2×2 k-points (39 atoms): 770 s on 60 vCPUs (AMD EPYC).", "r²SCAN+rVV10 energy and dipole of the stack's upper sheet in VASP, on 2×2 k-points (36 atoms): 415 s on 60 vCPUs (AMD EPYC)."]}